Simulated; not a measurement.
{"step": "MoO2I2* + BH2* → MoO2I* + BH2I*", "face": "Mo(111)", "about": "Part of a network of reactions for the thermal atomic layer deposition of Mo on itself. The slab was cut from the crystal at rev-vdW-DF2's lattice (a = 3.149 Å), and is 9.7 Å thick, with its lowest 50% of atoms held. In rev-vdW-DF2 its surface energy is 8% above that of the lowest face that was tried, (110). In rev-vdW-DF2's tests of this slab with Cl, CO and an adatom, a finer k-mesh than the energies' moved an energy of adsorption by up to 0.03 eV (1.5%), a wider cell (where the site was the same) by 0.010 eV (0.6%), and more held layers by 0.06 eV (3.7%), where the percentages are of those energies' mean size.", "method": "Plane-wave PAW DFT in our DFT code. rev-vdW-DF2 made the structures and vibrations, from starts that learned potentials proposed, and r²SCAN+rVV10, optB88-vdW and RPBE are single points on those structures. optB88-vdW is close kin to rev-vdW-DF2, so their agreement shows little, and RPBE has no dispersion, so it binds large fragments too weakly. A star marks what is adsorbed. Each fragment is alone in its cell on a clean face, where a film that grows is crowded and rough. Energies are electronic, with no zero-point energy unless they say so. The slab is Mo84, with its lowest 42 atoms held, in a cell of 1.20 nm² by 25 Å, with a dipole correction. Its k-mesh is 2×2 shifted for structures and 3×3 shifted for energies, which are extrapolated from a Gaussian smearing of 0.2 eV. Each energy had a search for lower electronic states. rev-vdW-DF2's also tested for a magnet, and the other methods have spin only where it found one. Wavenumbers are with the slab held still, so by the reduced mass the stretch of a bond to one of its atoms is too low, by up to about half where that atom is much the lighter. Reactants and products are each at their lowest found, and apart, from runs that aren't among those timed here. For a metal complex that any cycle doses, a whole silane, H2, O2, O3 and N2O, that is only among the forms in which it lands from the gas. Atoms count as bonded within 1.22 times the sum of their covalent radii plus 0.1 Å, and hollows of different stacking aren't told apart.", "search": "The learned potential PET-MAD began 36 scans and 80 guesses with the bonds half made, and refined the lowest. A second search began from a low pose of MoO2I2* that DFT had relaxed. DFT tried 1 of the lowest paths, and a lower one may exist. Moves between sites and conformers are taken to be faster than the step. One calculator jumped between all these structures, which is the likely cause of any warning on its trajectory's energy.", "known_errors": ["Against 15 barriers of small molecules on Ru, Rh, Ir and NiAl, derived from measurements (three are those of functionals that match molecular beams, one of them RPBE), the mean absolute error was 0.41 eV (46% of the mean size) in rev-vdW-DF2, 0.50 (55%) in r²SCAN+rVV10, 0.35 (39%) in optB88-vdW and 0.16 (18%) in RPBE. On average rev-vdW-DF2 put the 7 from the gas 0.56 eV (77%) too low, the 5 splittings on the surface 0.29 eV (31%) too low and the 3 recombinations 0.28 eV (22%) too high. In rev-vdW-DF2, 29 differences between them of over 0.2 eV (0.87 on average) were 58% off, and 86% had the right sign. So rev-vdW-DF2 missed our pass mark (0.2 eV and 25%, with differences under 50% off and 85% right in sign). RPBE met it. Trends between faces are barely tested. No measured case had a halogen, a precursor or a large ligand, or was on Mo or a silicide.", "In all 26 whole reactions that were checked against tabulated enthalpies (of metal halides, carbonyls and RuO₄), all four methods put the way from the gaseous precursor to the film too far uphill, by a mean 1.6 to 1.9 eV a molecule (47% to 57% of the mean size). Their spread doesn't show this error, and how it's shared among the steps is unknown.", "A random 162 steps were searched again on PET-MAD alone, about three times as hard and from another seed. In rev-vdW-DF2 its top was over 0.1 eV lower (about 14% of a typical barrier) in 24, and that much higher in 11. Only 10 of the lower ones were converged saddles that lead to the products, and those were at most 0.5 eV lower.", "As a test of the program alone, VASP made r²SCAN+rVV10 single points on the same structures for 1099 steps of smaller fragments without spin. Its barriers differed from our DFT code's by a mean 0.004 eV (0.6% of their mean size), and by at most 0.03."], "outcome": "On the lowest proposed path DFT couldn't converge this step's saddle, so the barrier is only an estimate, which may be too high or too low. The top is no stationary point: DFT relaxed it with its reacting coordinates held where PET-MAD's path was highest, and with springs on any other bond within the adsorbate that was about to part. ", "reaction_energy_eV": {"rev-vdW-DF2": 3.68, "r²SCAN+rVV10": 4.04, "optB88-vdW": 3.48, "RPBE": 3.24, "range": "0.80 eV, 22% of their mean size (0.56 eV without RPBE)", "signs": "agree"}, "in_rev-vdW-DF2": {"apart": {"MoO2I2*": "Mo to 7 Mo; I to 1 Mo; I to 3 Mo; O to 2 Mo (×2)", "BH2*": "B to 4 Mo; H to 1 Mo (×2)", "MoO2I*": "Mo to 7 Mo; I to 1 Mo; O to 2 Mo (×2)", "BH2I*": "I to 1 Mo"}, "at_the_top": {"bonds_to_the_slab_Å": {"Mo1–Mo(s)": [2.56, 2.71, 2.78, 2.83, 3.04, 3.11, 3.12], "I2–Mo(s)": [2.84, 2.95, 3.02], "I3–Mo(s)": [2.8], "O4–Mo(s)": [1.99], "O5–Mo(s)": [2.08, 2.1], "B6–Mo(s)": [2.41, 2.44, 2.49, 2.64], "H7–Mo(s)": [1.89], "H8–Mo(s)": [1.9]}, "own_bonds_Å": {"Mo1–I2": 3.28, "Mo1–O4": 1.87, "Mo1–O5": 1.98, "I3–B6": 2.19, "B6–H7": 1.3, "B6–H8": 1.33}, "bader_charge_e": -2.42, "bader_charges_e": {"Mo1": 0.86, "I2": -0.41, "I3": -0.26, "O4": -1.01, "O5": -1.1, "B6": 0.52, "H7": -0.53, "H8": -0.49}, "work_function_eV": {"clean": 4.27, "with_it": 4.41}, "d_band_centre_of_the_bonded_atoms_when_clean_eV": -0.16, "largest_move_of_a_slab_atom_Å": 0.24, "wavenumbers_cm-1": "16i 52 60 63 96 111 123 142 187 205 255 302 313 383 397 510 532 587 648 707 1283 1454 1640 1762", "structure_Å": "Mo1 0.00 0.00 1.01; I2 1.71 -2.61 2.02; I3 -4.55 -0.49 2.36; O4 -1.31 -1.02 1.88; O5 1.75 0.89 1.26; B6 -4.20 -2.10 0.92; H7 -4.95 -2.97 1.53; H8 -3.11 -2.71 1.37; Mo(s) -0.02 -0.09 -1.55; Mo(s) -2.56 0.47 -0.71; Mo(s) 0.80 -2.49 -0.67; Mo(s) 1.74 1.92 -0.58; Mo(s) -0.95 2.36 0.07; Mo(s) 2.60 -0.59 0.07; Mo(s) -1.82 -1.94 0.20; Mo(s) 1.69 -4.90 0.06; Mo(s) -5.06 0.97 0.04; Mo(s) -4.22 -1.53 -1.45; Mo(s) -3.38 -4.03 -0.69; Mo(s) -5.96 -3.48 0.01"}}, "notes": ["In rev-vdW-DF2, r²SCAN+rVV10, optB88-vdW, RPBE the top lies below the reactants or the products, so the barrier is only the rise to the higher of those."], "doubts": ["Some of these results are doubtful; see the notes after them."], "notes_on_the_results": {"doubts": ["MoO2I2* is 0.21 eV higher in rev-vdW-DF2 in the lowest pose found with no bond past the usual limit.", "MoO2I* has a pose 0.33 eV lower in rev-vdW-DF2 that counts as broken, though its Mo–I distance is only 3.57 Å, so its energy depends on where a bond is taken to end."]}, "run_times": ["a search for a fragment's poses with the learned potential PET-MAD (89 atoms): 998 s on 16 vCPUs (AMD EPYC).", "a search for a step's saddles with the learned potential PET-MAD, 2 runs (92 atoms): 1,760 to 2,438 s each on 16 vCPUs (Intel Xeon).", "rev-vdW-DF2 search for a saddle and its ends in our DFT code, with the learned potential PET-MAD choosing the steps, 2 runs (92 atoms): 867 to 1,525 s each on 16 vCPUs (AMD EPYC).", "rev-vdW-DF2 relaxation of a slab in our DFT code (84 atoms): 71 s on 16 vCPUs (Intel Xeon).", "rev-vdW-DF2 single point on a slab in our DFT code, with a search for lower electronic states, 3 runs (84 to 92 atoms): 55 to 929 s each on 16 vCPUs (AMD EPYC, Intel Xeon).", "r²SCAN+rVV10 single point on a slab in our DFT code, with a search for lower electronic states, 2 runs (84 to 92 atoms): 183 to 1,209 s each on 16 vCPUs (AMD EPYC, Intel Xeon).", "optB88-vdW single point on a slab in our DFT code, with a search for lower electronic states, 2 runs (84 to 92 atoms): 81 to 135 s each on 16 vCPUs (AMD EPYC, Intel Xeon).", "RPBE single point on a slab in our DFT code, with a search for lower electronic states, 2 runs (84 to 92 atoms): 55 to 168 s each on 16 vCPUs (AMD EPYC, Intel Xeon).", "rev-vdW-DF2 force constants of an adsorbate by finite differences in our DFT code, 2 runs (92 atoms): 523 to 660 s each on 16 vCPUs (AMD EPYC)."]}